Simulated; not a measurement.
{"formula": "C21H15BrOS", "space_group": "P-1", "property": "orbital make-up of the electronic states", "method": {"name": "r²SCAN+rVV10, with Löwdin's projections of the states", "program": "our DFT code", "known_error": "In our tests on 61 crystals, our DFT code and VASP agreed within 0.05 eV on a centre and 1 point on a share nine times in ten, but another choice of orbitals often changes a share by 10 to 60% of itself, and typically moves a centre by 0.1 eV, or by 0.3 for an early metal's d and 0.7 for a metal's p."}, "notes": ["Our DFT code projects the states on free atoms' orbitals, made orthogonal by Löwdin's method, and our own script averages over energy, so counts and shares are approximate.", "A shell's centre is the mean energy of the middle 80% of its filled states, over all its element's atoms, and its marks are the means around their 10% and 90% points. Its count includes its share of the bonds, so a formally empty shell has one too.", "Energies are from the valence-band top, and states are counted down to −12 eV. A shell may have gaps between its marks, so its centre is a mean and needn't be a level. Weight in a distant band can pull a mark far out, and the centre too.", "The shares of the highest filled and the lowest empty state are means over any states that are degenerate with them. Those within 0.3 eV can differ, since a flatter band nearby can outweigh that state.", "The rest of the states lies in shells that aren't named, such as most elements' outer s, or in no orbital, as between the atoms.", "These states are calculated without spin–orbit coupling, which would split Br 4p.", "The remaining notes are on the crystal's structure and ground state.", "In a crystal of molecules, the gap in r²SCAN+rVV10 was typically 35 to 45% narrower than by G₀W₀ in our tests."], "caution": "Some of these results are doubtful; see the notes after them.", "values": {"filled_shells": {"C 2p": {"electrons_per_atom": 2.8, "centre_eV": -5.09, "lower_mark_eV": -9.8, "upper_mark_eV": -1.3}, "H 1s": {"electrons_per_atom": 0.7, "centre_eV": -6.12, "lower_mark_eV": -10.5, "upper_mark_eV": -3.4}, "O 2p": {"electrons_per_atom": 4.2, "centre_eV": -5.89, "lower_mark_eV": -9.8, "upper_mark_eV": -2.5}, "S 3p": {"electrons_per_atom": 4.0, "centre_eV": -2.69, "lower_mark_eV": -6.9, "upper_mark_eV": -0.2}, "Br 4p": {"electrons_per_atom": 5.0, "centre_eV": -2.84, "lower_mark_eV": -5.9, "upper_mark_eV": -1.4}}, "shares_within_0.3_eV_of_the_valence_band_top_percent": {"C 2p": 69, "S 3p": 25, "O 2p": 2, "H 1s": 2, "Br 4p": 1, "the rest": 2}, "shares_within_0.3_eV_of_the_conduction_band_bottom_percent": {"C 2p": 90, "O 2p": 3, "S 3p": 1, "H 1s": 1, "the rest": 5}, "shares_of_the_highest_filled_state_percent": {"C 2p": 81, "S 3p": 16, "H 1s": 1, "Br 4p": 1, "the rest": 1}, "shares_of_the_lowest_empty_state_percent": {"C 2p": 89, "O 2p": 3, "S 3p": 2, "H 1s": 1, "the rest": 6}}, "structure": {"cell": {"a": 7.651, "b": 9.009, "c": 12.516, "alpha": 101.04, "beta": 107.62, "gamma": 88.88}, "sites": [["C", "2i", 0.0145, 0.1619, 0.2649], ["C", "2i", 0.056, 0.3787, 0.81], ["C", "2i", 0.0964, 0.5161, 0.8862], ["C", "2i", 0.1324, 0.9, 0.5959], ["C", "2i", 0.1387, 0.8983, 0.7088], ["C", "2i", 0.1574, 0.1951, 0.1415], ["C", "2i", 0.164, 0.2578, 0.3265], ["C", "2i", 0.1724, 0.32, 0.7479], ["C", "2i", 0.2047, 0.5342, 0.4737], ["C", "2i", 0.2048, 0.188, 0.0426], ["C", "2i", 0.2562, 0.5974, 0.8992], ["C", "2i", 0.2562, 0.2823, 0.2467], ["C", "2i", 0.2825, 0.9539, 0.5723], ["C", "2i", 0.2991, 0.9543, 0.7972], ["C", "2i", 0.3314, 0.4032, 0.7618], ["C", "2i", 0.3589, 0.2749, 0.052], ["C", "2i", 0.3753, 0.5438, 0.8361], ["C", "2i", 0.409, 0.3693, 0.2543], ["C", "2i", 0.4411, 0.0082, 0.6603], ["C", "2i", 0.448, 0.0088, 0.7728], ["C", "2i", 0.4613, 0.366, 0.1563], ["H", "2i", 0.0034, 0.5607, 0.9334], ["H", "2i", 0.0096, 0.8588, 0.5268], ["H", "2i", 0.0672, 0.5512, 0.42], ["H", "2i", 0.1239, 0.121, 0.962], ["H", "2i", 0.1413, 0.2114, 0.69], ["H", "2i", 0.2175, 0.587, 0.5619], ["H", "2i", 0.2741, 0.954, 0.4842], ["H", "2i", 0.3081, 0.5851, 0.4466], ["H", "2i", 0.2851, 0.7062, 0.9572], ["H", "2i", 0.3076, 0.9528, 0.8848], ["H", "2i", 0.3977, 0.2762, 0.9756], ["H", "2i", 0.4239, 0.3564, 0.7146], ["H", "2i", 0.4286, 0.9501, 0.1578], ["H", "2i", 0.4419, 0.9502, 0.3586], ["H", "2i", 0.4876, 0.4362, 0.3358], ["O", "2i", 0.0109, 0.1218, 0.1521], ["S", "2i", 0.2367, 0.3337, 0.4727], ["Br", "2i", 0.1649, 0.7319, 0.21]], "relaxed_in": "r²SCAN+rVV10", "starting_structure": "a measured one from the Crystallography Open Database"}, "ground_state": {"method": "r²SCAN+rVV10", "program": "our DFT code", "energy_above_hull_meV_per_atom": 189, "magnetic_order": "none"}, "notes_on_the_results": {"notes": ["What a shell has below the lowest energy that is counted, as in the 2s bands of N, O and F, is left out, so its count can be short. That limit may run through a band here, so the marks and centres of H 1s may depend on it."]}, "run_times": {"this_property": ["Our DFT code, r²SCAN+rVV10 single point with density of states (78 atoms, 36 k-points, 280-point k-mesh for the density of states): 6.7 min on 16 vCPUs (Intel Xeon)."]}}